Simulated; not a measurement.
{"formula": "Fe2NiAu", "space_group": "P4/mmm", "property": "optical response and colour of a metal", "method": {"name": "r²SCAN", "program": "dft", "known_error": "In our tests on 21 metals, its reflectance near 633 nm missed the measured one by 4 percentage points in the median, but by 19 to 28 in copper, TiN and AuAl₂, and in an earlier test by 38 in VN."}, "notes": ["The spectrum is that of independent particles, without local fields or spin–orbit coupling. The free electrons' damping isn't calculated, but taken as 0.1 eV. The transitions between bands are smeared by 0.1 eV, and their lifetimes, which would smooth peaks and dips, are left out.", "A reflectance is a flat surface's at normal incidence, and the colour is that of its mirror reflection in daylight. They and ε are means over polarisations. The film is free-standing and has that mean ε, and the sunlight is AM1.5G. The sphere is far smaller than the wavelength, and a value for a range is a mean over photon energy.", "r²SCAN puts the filled d bands of Au too high, so any transitions from them begin too low, in a true metal by some tenths of an eV. These are the figures of the magnetic order that is given, and can change much with that order. The plasma energy and colour can be far off if the moments are false.", "The lowest plasmon is taken as the first energy at which ε₁ rises through zero with an ε₂ under 2, or under 5 if that zero is sharp.", "The remaining notes are on the crystal's structure and ground state.", "r²SCAN puts the magnetic metals Cr, Fe and Co too low in energy beside many of their compounds, so one that has been made can seem unstable, most of all where that element is among its competing phases.", "r²SCAN can give a metal moments that are too large, or that the real one lacks, and can choose the wrong order."], "structure": {"cell": {"a": 3.67, "c": 3.871}, "sites": [["Fe", "2e", 0, 0.5, 0.5], ["Ni", "1a", 0, 0, 0], ["Au", "1c", 0.5, 0.5, 0]], "relaxed_in": "r²SCAN", "starting_structure": "a calculated one from the Alexandria database"}, "values": {"unscreened_plasma_energy_of_free_electrons_eV": 6.8, "least_unscreened_plasma_energy_over_polarisations_eV": 6.66, "polarisation_of_plasmon_and_onset": "none, as they are those of the mean ε", "lowest_plasmon_eV": null, "interband_onset_eV": null, "reflectance_percent": {"450 nm": 58, "550 nm": 60, "633 nm": 62, "650 nm": 63}, "permittivity_at_633_nm": {"ε1": -8.3, "ε2": 20}, "interband_ε2": {"0.5 eV": 25, "0.75 eV": 24, "1 eV": 20, "1.25 eV": 20, "1.5 eV": 24, "2 eV": 19, "3 eV": 13, "5 eV": 4.6}, "plasmonic_quality_−ε1/ε2_at_633_nm": 0.41, "colour_CIELAB": {"L*": 82, "a*": 1, "b*": 2, "C*": 3}, "sunlight_absorbed_by_an_opaque_piece_percent": 33, "daylight_through_a_10_nm_film_percent": 24, "width_of_hyperbolic_range_eV": 0.0, "absorption_of_a_small_sphere_in_water_um2_per_um3": {"400 to 700 nm": 16, "700 to 1350 nm": 5.1}, "mean_interband_ε2_from_800_to_2500_nm": 22}, "ground_state": {"method": "r²SCAN", "program": "dft", "energy_above_hull_meV_per_atom": 61, "magnetic_order": "ferromagnetic"}, "notes_on_the_results": {"notes": ["The free electrons' plasma energy is 6.80 eV (6.9 across c and 6.7 along c). The mean ε₁ first rises through zero at 5.57 eV, but with an ε₂ of 4.8 that is too damped to count as a plasmon. With such a loss a zero counts only if its width is under a fifth of its energy, and this one's width is 3.92 eV. The mean ε has no plasmon up to 24 eV.", "Up to 8 eV, the mean ε₂ of the transitions between bands has a local peak of 5.4 at 5.8 eV. It is already over 1 at 0.3 eV, the lowest energy that is looked at, so no onset is given.", "At 633 nm, depending on the polarisation, it reflects 65% across c and 56% along c, a contrast of 9 points.", "Between 0.5 and 5 eV, a small sphere of it in water absorbs with its most prominent peak at 4.93 eV, where its cross-section for each volume is 103 μm² per μm³ and ε is −2.4 + 4.8i for the polarisation that absorbs most. The sphere's plasmon needs ε₁ near −3.5 and a small ε₂.", "From 5.38 eV to 6.63 eV, ε₁ is negative for one polarisation and positive for another. But to count as hyperbolic it has to be larger in size than ε₂ in both, and no such range is 0.05 eV wide. Within that stretch it comes nearest at 6.17 eV, where ε is −0.72 + 5.3i across c and 0.72 + 5.3i along c."]}, "run_times": {"this_property": ["r²SCAN single point with independent-particle optics (4 atoms, 3,888 k-points, 972-point k-mesh for the optics, 73 bands, k·p interpolation between the k-points, spin-polarised): 86 s on 4 vCPUs (AMD EPYC)."]}}